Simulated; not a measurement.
{"material": "amorphous SiO₂/largely crystalline HfO₂ with an oxide layer of 50% La and 50% Li", "family": "dipole layers between amorphous silica and largely crystalline hafnia", "design": {"dopant": "La", "codopant": "Li", "share": 50}, "added_cations_1e14_per_cm2": {"La": 3.63, "Li": 3.63}, "method": "Learned potentials made this structure. NEP89 quenched the two films, and PET-MAD relaxed them, and then, with every mass set to 25 u, melted the middle of the stack at 5000 K, held it at 3200 K for 4.5 ps, cooled it to 1400 K in 9 ps and then to 100 K, and relaxed it. r²SCAN at 500 eV (PAW, Γ point, dipole correction) then relaxed it for up to 12 steps, towards 0.12 eV/Å. Atoms tagged 0 stayed where the potentials put them, and those tagged 2 moved as one body. The undoped stacks' and crystalline oxides' values were calculated beforehand in the DFT code, with the same PAW files. A threshold shift is the vacuum step of a blank, which is the same stack with a layer of HfO₂, less this stack's.", "check_against_measurements": "This method missed its check: for six elements, differences between mean shifts were 0.32 V off, where 0.25 was allowed and predicting no change gives 0.44. That supports a large change's direction, and not its size. The other quantities are unchecked. No measured shift was compared for Li.", "limits": "There is no silicon channel, gate metal or fixed charge, and the layer was put at the interface by hand. The potentials have no explicit long-range electrostatics. PET-MAD's energies favour large dipoles more than r²SCAN's do, so it probably exaggerates differences between layers. The slab's free faces can set its gap. The melt's height is fixed by an assumed volume for each oxide, which the added thickness mostly repeats.", "note": "This is one small glass. Its step scatters from glass to glass by 0.6 to 1.2 V, depending on the layer, so only the mean of many is a prediction. A state's shares are as the DFT code divides it among the atoms, and another division would give other shares.", "zero_of_the_shifts": "The blank only adds HfO₂ to HfO₂, which should shift nothing, yet its vacuum step lies 0.26 ± 0.05 V from that of the stack with no layer, for an unknown cause. So the zero of these shifts is unsure by about that much, and those from the blank were mostly more negative than the measured ones.", "threshold_shift_of_all_cells_V": {"mean": -0.989, "standard_error": 0.079, "cells": 128, "mean_from_the_stack_with_no_layer": -0.724}, "r2SCAN": {"vacuum_step_hafnia_less_silica_eV": -1.679, "slab_gap_eV": 4.122, "highest_filled_state_shares": {"O": 0.93, "Si": 0.01, "Hf": 0.05, "La": 0.01, "Li": 0.0}, "lowest_empty_state_shares": {"O": 0.41, "Si": 0.0, "Hf": 0.59, "La": 0.0, "Li": 0.0}, "threshold_shift_V": 0.663, "largest_force_left_eV_per_angstrom": 0.437, "dopants": {"La": {"effective_coordination_number": 5.27, "oxygen_bond_angstrom": 2.419, "share_of_its_oxygens_on_Si": 0.68, "share_of_its_oxygens_on_Hf": 0.58}, "Li": {"effective_coordination_number": 3.08, "oxygen_bond_angstrom": 1.978, "share_of_its_oxygens_on_Si": 0.54, "share_of_its_oxygens_on_Hf": 0.69}}, "Si_O_Si_bridges": 39, "oxygens_on_one_Si": 18, "O_O_bonds": 0}, "structure_from_the_learned_potentials": {"cell_angstrom": [10.5, 10.5, 29.0], "elements": "O Si O O O Si Si Si Si O O Si O O O O Si O O O O O O Si O Si O O O O O Si O O O O Si O O Si O O Si O Si Si O O O Si Si Si Si O Si Si O Si O O O Si Si O O O O O O O O O O Hf O O O Hf Hf Hf O O O Hf O O O O Hf Hf Hf Hf O Hf Hf O O O O O Hf Hf O O O Hf Hf Hf O O O O O O O Hf O O O O O O O Hf O O Hf Hf Hf O O Hf O O O O Hf O O O O O O Hf La O La O La Li La O O Li O O Li Li O O", "tags": "1001110111111100000110001101011101111010101110000101000111010000011100012222111221212111111121221122212122212222111211122112121221112211221122121111111111111111", "positions_angstrom": [[2.09, 9.026, 12.942], [4.524, 10.298, 6.061], [1.972, 4.996, 6.607], [3.453, 0.024, 10.126], [1.592, 3.806, 10.412], [3.48, 1.129, 11.322], [3.104, 3.962, 7.177], [9.503, 6.349, 12.294], [5.63, 7.915, 10.983], [0.844, 8.475, 10.579], [10.029, 5.007, 12.969], [8.523, 6.809, 16.893], [2.025, 1.229, 12.052], [7.648, 2.275, 9.601], [4.598, 0.019, 7.699], [3.506, 0.895, 5.398], [0.924, 6.164, 7.072], [7.426, 4.479, 6.454], [9.435, 8.549, 8.771], [3.375, 3.45, 13.598], [6.263, 6.469, 10.707], [1.912, 10.171, 7.003], [0.801, 6.593, 8.641], [9.848, 1.529, 6.405], [8.293, 5.506, 15.997], [6.826, 5.561, 11.951], [3.828, 8.836, 5.837], [6.848, 1.238, 11.84], [4.62, 3.964, 6.51], [5.352, 8.805, 9.682], [3.829, 5.038, 11.225], [10.4, 7.532, 9.617], [3.237, 8.404, 8.356], [6.632, 8.766, 11.91], [7.376, 4.268, 11.128], [1.348, 4.066, 19.911], [1.219, 8.007, 12.085], [7.57, 10.186, 7.654], [5.86, 5.02, 13.092], [2.565, 8.672, 6.881], [7.949, 6.462, 12.68], [9.697, 3.078, 6.812], [8.093, 1.348, 10.828], [1.936, 6.546, 11.977], [3.503, 6.227, 12.262], [2.15, 1.126, 6.281], [9.974, 0.565, 7.718], [9.91, 5.659, 6.688], [6.497, 2.114, 7.041], [3.15, 3.982, 10.156], [7.138, 0.727, 6.471], [8.891, 1.675, 13.486], [8.919, 4.444, 7.16], [8.658, 4.427, 8.778], [4.135, 9.626, 8.984], [7.391, 3.866, 9.572], [4.326, 7.588, 11.929], [3.198, 4.593, 14.756], [6.092, 4.233, 8.656], [10.332, 7.639, 12.91], [2.488, 2.455, 7.177], [8.942, 10.105, 8.536], [6.124, 3.7, 7.113], [1.508, 7.546, 6.398], [8.492, 1.073, 5.626], [9.254, 1.87, 11.875], [8.677, 0.045, 10.081], [9.633, 6.54, 10.666], [3.309, 4.565, 8.642], [6.03, 0.002, 5.525], [0.724, 1.404, 5.548], [3.896, 2.559, 10.605], [3.585, 2.774, 21.784], [5.335, 3.891, 22.066], [0.088, 5.301, 21.584], [5.329, 5.262, 23.534], [8.67, 6.521, 18.608], [7.007, 0.572, 19.571], [2.124, 8.618, 17.976], [7.088, 1.308, 23.175], [7.086, 0.051, 21.593], [3.134, 8.516, 16.245], [1.834, 0.012, 23.547], [4.982, 2.979, 17.493], [7.083, 8.025, 21.776], [5.322, 9.454, 14.686], [1.815, 9.381, 19.953], [0.454, 9.631, 17.734], [10.462, 10.285, 19.556], [3.283, 1.075, 19.494], [0.276, 5.662, 19.414], [1.508, 0.238, 13.86], [3.574, 5.302, 21.584], [7.025, 4.942, 19.391], [8.839, 3.89, 22.068], [8.832, 5.265, 23.535], [8.986, 1.287, 19.527], [1.691, 6.856, 18.762], [8.841, 0.012, 23.545], [5.336, 0.013, 23.548], [5.333, 9.143, 22.075], [4.236, 10.32, 16.122], [3.582, 0.05, 21.591], [1.232, 1.4, 19.46], [0.088, 2.775, 21.786], [3.579, 6.553, 23.169], [1.836, 3.892, 22.072], [10.333, 2.795, 18.886], [0.087, 0.052, 21.587], [0.082, 8.026, 21.779], [5.339, 2.455, 23.595], [1.828, 7.705, 23.599], [5.932, 6.616, 19.3], [3.213, 2.572, 18.236], [9.687, 7.752, 16.371], [3.587, 1.306, 23.175], [7.096, 7.612, 16.966], [5.773, 9.37, 19.924], [8.757, 9.121, 19.946], [1.838, 2.455, 23.602], [5.333, 7.702, 23.597], [6.633, 4.112, 17.623], [4.409, 4.328, 15.854], [7.08, 6.555, 23.164], [10.462, 4.562, 17.815], [7.078, 5.301, 21.58], [6.262, 10.2, 13.092], [8.834, 9.143, 22.071], [0.088, 1.304, 23.175], [2.834, 0.707, 15.167], [3.55, 10.192, 18.114], [7.097, 8.172, 18.924], [7.09, 2.776, 21.781], [8.829, 7.705, 23.596], [0.214, 9.708, 14.817], [9.908, 2.023, 17.085], [1.831, 9.143, 22.072], [3.581, 8.026, 21.785], [8.903, 4.055, 19.92], [3.546, 6.038, 13.91], [1.832, 5.263, 23.546], [8.837, 2.456, 23.602], [7.3, 10.066, 17.912], [0.082, 6.557, 23.169], [9.124, 10.258, 16.249], [8.099, 0.277, 13.925], [9.909, 3.934, 15.618], [5.354, 4.069, 19.971], [5.626, 2.889, 13.706], [0.123, 7.89, 14.82], [1.119, 3.485, 12.508], [4.523, 0.712, 12.527], [8.057, 2.862, 14.173], [4.266, 5.737, 19.896], [5.339, 1.597, 16.116], [5.386, 1.573, 19.104], [6.388, 5.42, 16.179], [3.847, 7.9, 14.584], [10.45, 1.75, 14.044], [1.648, 4.58, 15.125]]}, "structure_after_r2SCAN": {"cell_angstrom": [10.5, 10.5, 29.0], "elements": "O Si O O O Si Si Si Si O O Si O O O O Si O O O O O O Si O Si O O O O O Si O O O O Si O O Si O O Si O Si Si O O O Si Si Si Si O Si Si O Si O O O Si Si O O O O O O O O O O Hf O O O Hf Hf Hf O O O Hf O O O O Hf Hf Hf Hf O Hf Hf O O O O O Hf Hf O O O Hf Hf Hf O O O O O O O Hf O O O O O O O Hf O O Hf Hf Hf O O Hf O O O O Hf O O O O O O Hf La O La O La Li La O O Li O O Li Li O O", "tags": "1001110111111100000110001101011101111010101110000101000111010000011100012222111221212111111121221122212122212222111211122112121221112211221122121111111111111111", "positions_angstrom": [[1.73, 9.065, 13.132], [4.524, 10.298, 6.061], [1.972, 4.996, 6.607], [3.415, 0.025, 10.136], [1.328, 3.762, 10.126], [3.296, 1.164, 11.301], [3.104, 3.962, 7.177], [9.207, 6.396, 12.223], [5.31, 7.858, 11.016], [0.732, 8.479, 10.639], [9.739, 5.057, 12.922], [7.672, 7.209, 16.716], [1.823, 1.228, 12.026], [7.603, 2.272, 9.503], [4.598, 0.019, 7.699], [3.506, 0.895, 5.398], [0.924, 6.164, 7.072], [7.426, 4.479, 6.454], [9.435, 8.549, 8.771], [2.72, 3.714, 13.767], [5.877, 6.383, 10.752], [1.912, 10.171, 7.003], [0.801, 6.593, 8.641], [9.848, 1.529, 6.405], [7.77, 5.926, 15.787], [6.541, 5.472, 11.944], [3.828, 8.836, 5.837], [6.603, 0.826, 11.414], [4.62, 3.964, 6.51], [5.337, 8.818, 9.718], [3.36, 5.014, 11.294], [10.364, 7.521, 9.616], [3.237, 8.404, 8.356], [6.117, 8.578, 12.204], [7.28, 4.293, 11.094], [0.604, 4.508, 19.801], [0.9, 8.064, 12.199], [7.57, 10.186, 7.654], [5.569, 4.896, 13.057], [2.565, 8.672, 6.881], [7.655, 6.453, 12.591], [9.697, 3.078, 6.812], [7.932, 1.277, 10.698], [1.501, 6.541, 12.124], [3.105, 6.296, 12.228], [2.15, 1.126, 6.281], [9.974, 0.565, 7.718], [9.91, 5.659, 6.688], [6.497, 2.114, 7.041], [2.912, 3.978, 10.088], [7.138, 0.727, 6.471], [8.583, 1.874, 13.423], [8.919, 4.444, 7.16], [8.658, 4.427, 8.778], [4.135, 9.626, 8.984], [7.38, 3.863, 9.558], [3.805, 7.63, 11.629], [2.662, 4.985, 14.814], [6.092, 4.233, 8.656], [9.92, 7.752, 12.887], [2.488, 2.455, 7.177], [8.942, 10.105, 8.536], [6.124, 3.7, 7.113], [1.508, 7.546, 6.398], [8.492, 1.073, 5.626], [8.876, 2.027, 11.819], [8.786, 0.076, 10.068], [9.499, 6.549, 10.618], [3.309, 4.565, 8.642], [6.03, 0.002, 5.525], [0.724, 1.404, 5.548], [3.642, 2.592, 10.578], [2.814, 3.235, 21.652], [4.564, 4.351, 21.933], [-0.683, 5.762, 21.451], [4.557, 5.722, 23.402], [7.907, 6.983, 18.452], [6.251, 0.908, 19.401], [1.531, 9.072, 17.913], [6.317, 1.768, 23.042], [6.314, 0.512, 21.46], [2.889, 8.824, 16.431], [1.063, 0.472, 23.414], [4.328, 3.518, 17.697], [6.311, 8.486, 21.643], [5.186, 9.983, 14.821], [1.046, 9.783, 19.864], [-0.214, 9.984, 17.639], [9.732, 10.678, 19.416], [2.512, 1.599, 19.446], [-0.427, 6.111, 19.284], [1.224, 0.398, 13.924], [2.802, 5.762, 21.451], [6.342, 5.436, 19.268], [8.068, 4.35, 21.936], [8.061, 5.725, 23.403], [8.208, 1.659, 19.186], [0.998, 7.305, 18.67], [8.069, 0.473, 23.412], [4.564, 0.473, 23.416], [4.562, 9.603, 21.943], [4.061, 10.591, 16.329], [2.811, 0.511, 21.459], [0.446, 1.822, 19.356], [-0.684, 3.235, 21.654], [2.808, 7.013, 23.036], [1.064, 4.353, 21.939], [9.594, 3.236, 18.742], [-0.684, 0.513, 21.455], [-0.69, 8.487, 21.646], [4.568, 2.915, 23.462], [1.056, 8.166, 23.466], [5.154, 7.066, 19.318], [2.49, 3.123, 18.249], [8.564, 8.425, 16.214], [2.815, 1.766, 23.042], [6.104, 7.667, 16.865], [5.01, 9.764, 19.814], [7.921, 9.607, 19.757], [1.067, 2.915, 23.47], [4.562, 8.163, 23.464], [6.067, 4.574, 17.543], [3.882, 4.686, 15.897], [6.309, 7.016, 23.032], [9.724, 5.017, 17.716], [6.307, 5.761, 21.447], [6.012, 10.3, 13.019], [8.062, 9.603, 21.939], [-0.684, 1.764, 23.043], [2.667, 0.812, 15.129], [2.812, 10.719, 18.112], [6.268, 8.552, 18.735], [6.318, 3.236, 21.649], [8.057, 8.165, 23.463], [-0.142, 10.02, 14.932], [9.39, 2.48, 16.92], [1.06, 9.603, 21.94], [2.81, 8.486, 21.652], [8.161, 4.495, 19.81], [3.294, 6.275, 13.874], [1.061, 5.723, 23.413], [8.065, 2.916, 23.469], [6.222, 10.394, 17.648], [-0.69, 7.017, 23.036], [8.539, 10.797, 16.154], [7.871, 0.405, 13.747], [9.458, 4.378, 15.433], [4.605, 4.518, 19.743], [4.959, 2.987, 14.12], [-0.852, 8.351, 14.694], [0.79, 3.532, 12.216], [4.339, 0.952, 12.555], [7.649, 2.922, 14.204], [3.458, 6.214, 19.727], [4.803, 2.062, 16.372], [4.643, 1.998, 19.196], [5.676, 5.805, 16.038], [3.206, 8.182, 14.636], [10.155, 1.986, 13.948], [1.181, 5.259, 15.32]]}, "run_times": ["melt and quench of 2 cells with the learned potential PET-MAD, 64 runs (160 atoms): 3,018 to 5,734 s each on 4 vCPUs (AMD EPYC, Intel Xeon).", "r²SCAN relaxation, 128 runs (160 atoms): 147 to 932 s each on 16 vCPUs (AMD EPYC, Intel Xeon).", "HSE06 single point, 4 runs (160 atoms): 391 to 880 s each on 16 vCPUs (AMD EPYC, Intel Xeon)."]}